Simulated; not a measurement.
{"formula": "BaMgPt2In", "space_group": "I-4m2", "property": "Bader charges", "method": {"name": "r²SCAN, with Bader's analysis of the density", "program": "our DFT code", "known_error": "In our tests on over 100 crystals, our DFT code's and VASP's mean charges of an element differed by 0.01 e in the median, and by about 0.3 e at most, in perchlorates, where our DFT code's match a calculation with all the electrons."}, "notes": ["A Bader charge is not an oxidation state: in a salt it's usually smaller, and in an alloy it also counts how the atoms share the space.", "Our own script averages the atoms' charges, and gives any maximum of the density on a bond between two like atoms of a non-metal or metalloid to those atoms.", "Electrons between the atoms, as in an electride, count as an atom's unless the density has a maximum there.", "The values leave out spin–orbit coupling."], "structure": {"cell": {"a": 4.429, "c": 11.947}, "sites": [["Ba", "2a", 0, 0, 0], ["Mg", "2c", 0, 0.5, 0.25], ["Pt", "4e", 0, 0, 0.3861], ["In", "2d", 0, 0.5, 0.75]], "relaxed_in": "r²SCAN", "starting_structure": "a calculated one from the Open Quantum Materials Database"}, "values": {"mean_charges_e": {"Ba": 1.29, "Mg": 1.54, "Pt": -1.59, "In": 0.34}, "mean_basin_volumes_Å3": {"Ba": 25.4, "Mg": 6.8, "Pt": 31.6, "In": 21.9}}, "ground_state": {"method": "r²SCAN", "program": "our DFT code", "energy_above_hull_meV_per_atom": 27, "magnetic_order": "none"}, "run_times": {"this_property": ["Our DFT code, r²SCAN single point with Bader charges (5 atoms, 864 k-points): 19 s on 4 vCPUs (AMD EPYC)."]}}